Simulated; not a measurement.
{"formula": "Rb2Li4Gd4S9", "space_group": "C2/m", "property": "Mössbauer parameters", "of": {"nucleus": "155Gd"}, "method": {"name": "r²SCAN", "program": "dft", "known_error": "In our tests its isomer shifts missed 17 measured ones by 0.02 mm/s on average, of a range of 0.7."}, "notes": ["The parameters are for atoms at rest. Velocities are for the γ ray of 86.5 keV. The coupling is eQVzz, for the ground level's tabulated quadrupole moment Q of +1270 mb (Stone, IAEA, INDC(NDS)-0833, 2021). A site's number counts its element's sites in the structure's order.", "The isomer shift is against a source in SmPd₃, from the density at the nucleus by a straight line that is fitted to the measured shifts of 17 sites. Thirteen of those sites are in closely related silicides, and none is in an oxide. In our tests on three metals, Vzz was 0.4 to 1.6 times the measured one.", "Spin–orbit coupling is left out, which can move the gradients at and beside Gd. In our tests it moved some heavy elements' by next to nothing, and Bi's in Bi₂Se₃ by over half.", "The gradients are those of the magnetic state, whose order, uneven filling of the orbitals or slight distortion can give a site a gradient or an asymmetry that the structure's symmetry forbids.", "The remaining notes are on the crystal's structure and ground state.", "The gap in r²SCAN is typically 20 to 30% too narrow, by our tests.", "r²SCAN can choose the wrong magnetic order, or give one to a crystal that really has none."], "structure": {"cell": {"a": 14.217, "b": 4.065, "c": 16.334, "beta": 109.57}, "sites": [["Rb", "4i", 0.0238, 0, 0.7743], ["Li", "4i", 0.2563, 0, 0.2303], ["Li", "4i", 0.4378, 0, 0.5462], ["Gd", "4i", 0.2338, 0, 0.6054], ["Gd", "4i", 0.3467, 0, 0.9484], ["S", "2a", 0, 0, 0], ["S", "4i", 0.1447, 0, 0.4256], ["S", "4i", 0.2935, 0, 0.0976], ["S", "4i", 0.3375, 0, 0.7792], ["S", "4i", 0.3871, 0, 0.3777]], "relaxed_in": "r²SCAN", "starting_structure": "a guess, made by putting other elements into another crystal's structure, and relaxing or resizing it with learned potentials"}, "values": {"sites": {"Gd1": {"isomer_shift_mm_per_s": 0.49, "quadrupole_coupling_mm_per_s": 1.87, "Vzz_1e21_V_per_m2": 4.25, "asymmetry": 0.23, "Vzz_axis": "along a"}, "Gd2": {"isomer_shift_mm_per_s": 0.53, "quadrupole_coupling_mm_per_s": -2.26, "Vzz_1e21_V_per_m2": -5.13, "asymmetry": 0.57, "Vzz_axis": "towards a neighbouring S"}}, "mean_isomer_shift_mm_per_s": 0.51}, "ground_state": {"method": "r²SCAN", "program": "dft", "energy_above_hull_meV_per_atom": 5, "magnetic_order": "antiferromagnetic"}, "notes_on_the_results": {"notes": ["No hyperfine field is given, since in our tests at Eu and Gd its contact part was 3 to 8 times the whole measured field."]}, "run_times": {"this_property": ["r²SCAN single point with electric field gradients (19 atoms, 108 k-points, spin-polarised): 58 s on 16 vCPUs (AMD EPYC)."]}}